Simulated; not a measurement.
{"formula": "La4MgMo2O12", "space_group": "P-1", "property": "effective masses", "method": {"name": "r²SCAN+U without spin–orbit coupling or phonons, as the bare bands' conductivity masses, averaged over each edge's carriers at 300 K", "program": "The DFT code and BoltzTraP2 26.3.1"}, "notes": ["A carrier's mass is the harmonic mean over directions.", "The distance to the next band is the least at one k-point, among the states within 0.1 eV of the edge.", "The moments are held in their order, which a real crystal may have lost at 300 K. Another order, even of nearly the same energy, can halve or double a heavy mass.", "Values are capped at 50 mₑ. A heavier mass is only rough, and the interpolation's noise can make it far too light.", "These masses can depend strongly on the U, and with the same U two codes differed by a quarter in one of our tests. Real carriers in such a crystal may hop as small polarons, which are left out.", "The remaining notes are on the crystal's structure and ground state.", "The gap in r²SCAN+U may be too narrow, but a U on Mo or W can also open a gap in a crystal that is really a metal.", "r²SCAN+U can choose the wrong magnetic order, or give one to a crystal that really has none.", "A U can give moments to a compound with one d electron that really has none, as it does the metal SrVO₃, and VO₂, whose ions really pair."], "caution": "Some of these results are doubtful; see the notes after them.", "values": {"electron_mass_mₑ": 4.3, "electron_masses_by_direction_mₑ": {"at 15° from [11−1]": 2.7, "at 15° from [111]": 3.8, "at 9° from [1−10]": 14}, "electron_density_of_states_mass_mₑ": 3.8, "effective_density_of_conduction_states_at_300_K_per_cm3": 1.9e+20, "distance_to_the_next_conduction_band_of_its_spin_eV": 0.09, "hole_mass_mₑ": 29, "hole_masses_by_direction_mₑ": {"at 2° from [1−1−1]": 11, "at 27° from [101]": "over 50", "at 22° from [01−1]": "over 50"}, "hole_density_of_states_mass_mₑ": 16, "effective_density_of_valence_states_at_300_K_per_cm3": 1.6e+21, "distance_to_the_next_valence_band_of_its_spin_eV": 0.19}, "structure": {"cell": {"a": 5.608, "b": 5.841, "c": 7.922, "alpha": 91.18, "beta": 91.96, "gamma": 90.88}, "sites": [["La", "2i", 0.0351, 0.5611, 0.2553], ["La", "2i", 0.4932, 0.0668, 0.263], ["Mg", "1a", 0, 0, 0], ["Mo", "1b", 0, 0, 0.5], ["Mo", "1e", 0.5, 0.5, 0], ["O", "2i", 0.0932, 0.0316, 0.7499], ["O", "2i", 0.1627, 0.277, 0.455], ["O", "2i", 0.215, 0.297, 0.0561], ["O", "2i", 0.294, 0.8288, 0.4511], ["O", "2i", 0.3021, 0.7843, 0.0582], ["O", "2i", 0.3904, 0.5226, 0.7755]], "relaxed_in": "r²SCAN+U (U = 2.7 eV on Mo)", "starting_structure": "a calculated one from the Materials Project"}, "ground_state": {"method": "r²SCAN+U", "program": "dft", "energy_above_hull_meV_per_atom": 46, "magnetic_order": "antiferromagnetic"}, "notes_on_the_results": {"notes": ["Holes: 10.6 mₑ at 2° from [1−1−1], 140 at 27° from [101] and 660 at 22° from [01−1], with a harmonic mean of 29.1. Their density-of-states mass, with all bands and valleys, is 16.1 mₑ. At the edge's own wavevector, the next band of its spin lies 0.24 eV lower. Among the states within 0.1 eV of the edge, that vertical distance falls to about 0.19 eV.", "The magnetic cell is twice as large as the crystal's primitive cell. That folds the bands, so the next band can be the same one, brought from another wavevector."], "on_the_method": {"known_error": "We have no test on magnets or on bands as narrow as its electrons' and holes', whose masses depend strongly on the functional and the U, and whose real carriers often hop as small polarons."}}, "run_times": {"this_property": ["r²SCAN+U single point with band energies, 5 runs (38 atoms, 90 k-points, spin-polarised): from 84 s (bands at 56 k-points) to 4.1 min (bands at 320 k-points) on 16 vCPUs (AMD EPYC), summing to 13 min.", "BoltzTraP2, band interpolation and Boltzmann transport (38 atoms, 12 bands, 417 irreducible k-points): 8 s on 4 vCPUs (AMD EPYC).", "Together these used 3.6 vCPU-hours."]}}